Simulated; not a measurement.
{"formula": "BaLaReN4", "space_group": "P2_1/m", "property": "band gap", "method": {"name": "HSE06, without phonons or spin–orbit coupling, but for the values that name the coupling", "program": "dft", "known_error": "In our tests on 150 semiconductors to which it gave 1 to 4 eV, HSE06 missed the measured gap by 0.3 eV on average, and was up to about 1 eV too narrow in ionic ones."}, "notes": ["HSE06's band edges were sought on its k-mesh, at points where the ground state's bands lie at or near their edges, and where its own levels pointed to a narrower gap. So a place that symmetry doesn't fix is usually taken from those bands, and is only rough.", "The change that spin–orbit coupling makes to the gap is from HSE06 made self-consistent with it.", "Coordinates of k are in the reciprocal axes of the conventional cell."], "structure": {"cell": {"a": 6.213, "b": 5.959, "c": 7.467, "beta": 107.06}, "sites": [["Ba", "2e", 0.2129, 0.25, 0.4271], ["La", "2e", 0.2839, 0.25, 0.9492], ["Re", "2e", 0.7441, 0.25, 0.821], ["N", "2e", 0.9244, 0.25, 0.0574], ["N", "2e", 0.9282, 0.25, 0.6716], ["N", "4f", 0.4432, 0.5088, 0.2147]], "relaxed_in": "r²SCAN", "starting_structure": "a calculated one from the Alexandria database"}, "values": {"band_gap_eV": 3.26, "gap_type": "indirect, but nearly direct", "valence_top_at": "zone-boundary point k = (0.5, 0, 0)", "conduction_bottom_at": "near k = (0.2, 0, −0.02)", "least_direct_gap_eV": 3.28, "least_direct_gap_at": "near k = (0.27, 0, −0.02)", "band_gap_with_spin_orbit_eV": 3.26, "least_direct_gap_with_spin_orbit_eV": 3.28}, "ground_state": {"method": "r²SCAN", "program": "dft", "energy_above_hull_meV_per_atom": 0, "band_gap_eV": 2.57, "band_gap_with_spin_orbit_eV": 2.57, "magnetic_order": "none"}, "run_times": {"this_property": ["HSE06 single point with band energies, 2 runs (14 atoms): 10 s (18 k-points, bands at 4 k-points) and 21 s (36 k-points, bands at 9 k-points) on 16 vCPUs (AMD EPYC).", "HSE06+SOC single point with band energies (14 atoms, 18 k-points, bands at 4 k-points): 64 s on 16 vCPUs (AMD EPYC).", "Together these used 25 vCPU-minutes."]}}